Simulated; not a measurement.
{"formula": "(N2H5)4(P4O12)", "space_group": "P-1", "property": "effective masses", "method": {"name": "r²SCAN+rVV10 without spin–orbit coupling or phonons, as the bare bands' conductivity masses, averaged over each edge's carriers at 300 K", "program": "The DFT code and BoltzTraP2 26.3.1"}, "notes": ["A carrier's mass is the harmonic mean over directions.", "The distance to the next band is the least at one k-point, among the states within 0.1 eV of the edge.", "A density-of-states mass gives the effective density of states at 300 K, and can lie under the conductivity mass where a band isn't parabolic.", "Values are capped at 50 mₑ. A heavier mass is only rough, and the interpolation's noise can make it far too light.", "Coordinates of k are in the reciprocal axes of the conventional cell.", "The remaining notes are on the crystal's structure and ground state.", "In a crystal of molecules, the gap in r²SCAN+rVV10 was typically 35 to 45% narrower than by G₀W₀ in our tests."], "caution": "Some of these results are doubtful; see the notes after them.", "values": {"electron_mass_mₑ": 0.85, "electron_masses_by_direction_mₑ": {"at 10° from [1−10]": 0.58, "at 5° from [110]": 0.96, "at 11° from the normal to the ab plane": 1.3}, "electron_density_of_states_mass_mₑ": 0.89, "effective_density_of_conduction_states_at_300_K_per_cm3": 2.1e+19, "conduction_bottom_at": "Γ", "distance_to_the_next_conduction_band_eV": 1.37, "hole_mass_mₑ": 11, "hole_masses_by_direction_mₑ": {"at 18° from [01−1]": 5.6, "at 13° from the normal to the bc plane": 11, "at 11° from [111]": "over 50"}, "hole_density_of_states_mass_mₑ": 9.3, "effective_density_of_valence_states_at_300_K_per_cm3": 7.2e+20, "valence_top_at": "zone-boundary point k = (0.5, 0.5, 0.5)", "distance_to_the_next_valence_band_eV": 0.07}, "structure": {"cell": {"a": 7.277, "b": 7.59, "c": 8.393, "alpha": 68.24, "beta": 65.54, "gamma": 84.46}, "sites": [["P", "2i", 0.1686, 0.1272, 0.2357], ["P", "2i", 0.2166, 0.7741, 0.5146], ["O", "2i", 0.0243, 0.2383, 0.3693], ["O", "2i", 0.0435, 0.0103, 0.2045], ["O", "2i", 0.253, 0.6457, 0.4081], ["O", "2i", 0.2714, 0.9926, 0.3726], ["O", "2i", 0.3305, 0.2682, 0.0764], ["O", "2i", 0.3258, 0.7471, 0.6372], ["N", "2i", 0.1483, 0.6414, 0.1041], ["N", "2i", 0.2677, 0.2633, 0.5906], ["N", "2i", 0.2756, 0.8058, 0.9551], ["N", "2i", 0.2888, 0.2355, 0.7622], ["H", "2i", 0.1512, 0.1674, 0.6294], ["H", "2i", 0.17, 0.6311, 0.2202], ["H", "2i", 0.1612, 0.2858, 0.8398], ["H", "2i", 0.2121, 0.527, 0.0704], ["H", "2i", 0.2157, 0.927, 0.9773], ["H", "2i", 0.2396, 0.4026, 0.5243], ["H", "2i", 0.2778, 0.8092, 0.8295], ["H", "2i", 0.4027, 0.2334, 0.4988], ["H", "2i", 0.4094, 0.3214, 0.7276], ["H", "2i", 0.4236, 0.7978, 0.9445]], "relaxed_in": "r²SCAN+rVV10", "starting_structure": "a measured one from the Crystallography Open Database"}, "ground_state": {"method": "r²SCAN+rVV10", "program": "dft", "energy_above_hull_meV_per_atom": 130, "magnetic_order": "none"}, "notes_on_the_results": {"notes": ["Holes, whose edge lies at the zone-boundary point k = (0.5, 0.5, 0.5): 5.64 mₑ at 18° from [01−1], 11.0 at 13° from the normal to the bc plane and 66 at 11° from [111], with a harmonic mean of 10.6. Their density-of-states mass, with all bands and valleys, is 9.35 mₑ. At the edge's own wavevector, the next band lies 0.30 eV lower. Among the states within 0.1 eV of the edge, that vertical distance falls to about 0.07 eV.", "The remaining notes are on the crystal's structure and ground state.", "Learned potentials relaxed some other structures of this formula and put them higher, and DFT didn't calculate them, so one may still be lower."], "on_the_method": {"known_error": "We have no test on crystals of molecules or on bands as narrow as its holes', whose masses depend strongly on the functional, and whose real carriers often hop as small polarons."}}, "run_times": {"this_property": ["r²SCAN+rVV10 single point with band energies, 5 runs (44 atoms, 36 k-points): from 13 s (bands at 76 k-points) to 39 s (bands at 320 k-points) on 16 vCPUs, summing to 2.1 min.", "BoltzTraP2, band interpolation and Boltzmann transport (44 atoms, 5 bands, 595 irreducible k-points): 5 s on 4 vCPUs (AMD EPYC).", "Together these used 34 vCPU-minutes."]}}